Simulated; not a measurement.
{"formula": "Y4Fe3C5", "space_group": "C2/m", "property": "Bader charges", "method": {"name": "r²SCAN, with Bader's analysis of the density", "program": "our DFT code", "known_error": "In our tests on over 100 crystals, our DFT code's and VASP's mean charges of an element differed by 0.01 e in the median, and by about 0.3 e at most, in perchlorates, where our DFT code's match a calculation with all the electrons."}, "notes": ["Sites are numbered by element in the order of the structure's list, and are given only where an element's atoms differ by 0.05 e or more.", "A Bader charge is not an oxidation state: in a salt it's usually smaller, and in an alloy it also counts how the atoms share the space.", "Our own script averages the atoms' charges, and gives any maximum of the density on a bond between two like atoms of a non-metal or metalloid to those atoms.", "Electrons between the atoms, as in an electride, count as an atom's unless the density has a maximum there.", "The remaining notes are on the crystal's structure and ground state.", "r²SCAN puts the magnetic metals Cr, Fe and Co too low in energy beside many of their compounds, so one that has been made can seem unstable, most of all where that element is among its competing phases.", "r²SCAN can give a metal moments that are too large, or that the real one lacks, and can choose the wrong order."], "structure": {"cell": {"a": 11.281, "b": 3.723, "c": 9.527, "beta": 114.4}, "sites": [["Y", "4i", 0.1076, 0, 0.4027], ["Y", "4i", 0.2549, 0, 0.8303], ["Fe", "2a", 0, 0, 0], ["Fe", "4i", 0.4559, 0, 0.1671], ["C", "2b", 0, 0.5, 0], ["C", "4i", 0.3131, 0, 0.3874], ["C", "4i", 0.3969, 0, 0.3186]], "relaxed_in": "r²SCAN", "starting_structure": "a calculated one from the Alexandria database"}, "values": {"mean_charges_e": {"Y": 1.73, "Fe": -0.15, "C": -1.3}, "charges_of_unlike_sites_e": {"Fe1": 0.1, "Fe2": -0.27, "C1": -1.69, "C2": -1.24, "C3": -1.15}, "mean_basin_volumes_Å3": {"Y": 15.4, "Fe": 17.4, "C": 13.6}}, "ground_state": {"method": "r²SCAN", "program": "our DFT code", "energy_above_hull_meV_per_atom": 95, "magnetic_order": "antiferromagnetic"}, "run_times": {"this_property": ["Our DFT code, r²SCAN single point with Bader charges (24 atoms, 300 k-points, spin-polarised): 2.1 min on 16 vCPUs (AMD EPYC)."]}}